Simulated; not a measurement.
{"formula": "Au4In3", "space_group": "I4/mmm", "property": "Mössbauer parameters", "of": {"nucleus": "197Au"}, "method": {"name": "r²SCAN", "program": "dft", "known_error": "Those of linear gold(I) were 11 to 38% too small, and those of square-planar gold(III) up to 1.9 mm/s off, most of all where the measured one is near zero."}, "notes": ["Spin–orbit coupling is left out, which can move the gradients at and beside Au and In. In our tests it moved some heavy elements' by next to nothing, and Bi's in Bi₂Se₃ by over half."], "values": {"sites": {"Au1": {"isomer_shift_mm_per_s": null, "quadrupole_splitting_mm_per_s": -1.19, "Vzz_1e21_V_per_m2": -11.2, "asymmetry": 0, "Vzz_axis": "along c (towards a neighbouring In)"}, "Au2": {"isomer_shift_mm_per_s": null, "quadrupole_splitting_mm_per_s": -2.4, "Vzz_1e21_V_per_m2": -22.6, "asymmetry": 0, "Vzz_axis": "along c (along its bonds to Au and In)"}}}, "structure": {"cell": {"a": 3.812, "c": 19.573}, "sites": [["Au", "4e", 0, 0, 0.1485], ["Au", "4e", 0, 0, 0.431], ["In", "2a", 0, 0, 0], ["In", "4e", 0, 0, 0.2942]], "relaxed_in": "r²SCAN", "starting_structure": "a calculated one from the Alexandria database"}, "ground_state": {"method": "r²SCAN", "program": "dft", "energy_above_hull_meV_per_atom": 65, "magnetic_order": "none"}, "notes_on_the_results": {"notes": ["The parameters are for atoms at rest. Velocities are for the γ ray of 77.3 keV. The splitting has the sign of eQVzz, for the ground level's tabulated quadrupole moment Q of +547 mb (Stone, IAEA, INDC(NDS)-0833, 2021). A site's number counts its element's sites in the structure's order.", "At Au1 the isomer shift comes out as +2.16 mm/s.", "At Au2 the isomer shift comes out as +2.05 mm/s.", "By Löwdin's projections in the DFT code, Au1's d orbitals hold 9.67 electrons, and dxy + dx²−y² − (dxz + dyz)/2 − dz² is +0.03, with z along the axis of Vzz; Au2's d orbitals hold 9.70 electrons, and dxy + dx²−y² − (dxz + dyz)/2 − dz² is +0.05, with z along the axis of Vzz. These counts move charge from anions to cations, so they compare only between sites with like neighbours, and to about 0.03 electron. A positive imbalance makes Vzz more positive, but uneven p orbitals, which aren't counted, often outweigh it.", "The isomer shift is against a source in Pt, from the density at the nucleus by a straight line that is fitted to the measured shifts of 12 sites. It misses those by nearly a fifth of their range, so the shift isn't given as a value."]}, "run_times": {"this_property": ["r²SCAN single point with electric field gradients (7 atoms, 2,700 k-points): 36 s on 4 vCPUs (Intel Xeon).", "r²SCAN single point with electric field gradients on a coarser k-mesh as a check (7 atoms, 1,600 k-points): 44 s on 4 vCPUs (Intel Xeon).", "r²SCAN single point (7 atoms, 675 k-points): 30 s on 4 vCPUs (Intel Xeon).", "Together these used 7.3 vCPU-minutes."]}}